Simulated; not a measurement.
{"formula": "DyAgPb", "space_group": "P6_3mc", "property": "surface energy and work function", "of": {"face": "(0 0 0 1)", "terminations": ["half a plane of Dy, with Ag at 1.35 Å beneath it as cut", "half a plane of Dy, with Pb at 1.65 Å beneath it as cut"]}, "method": {"name": "r²SCAN on a slab", "program": "our DFT code", "known_error": "In our r²SCAN tests, work functions were 0.2 eV too low on average and up to 0.7 (37 faces of 16 crystals), and five elements' mean surface energies within 21% of measurement; compounds' are untested."}, "notes": ["The surface stress is rough: in our test on one face of a metal, it went from 0.8 to 1.9 N/m with the mesh and the thickness.", "The cut leaves half of one plane on each side, and a face that ends in a whole plane can have very different values.", "The cut breaks 15.3 Dy–Ag (3.07 to 3.65 Å), 15.3 Dy–Pb (3.21 to 3.46 Å), 5.1 Ag–Pb (3.00 Å) and 5.1 Dy–Dy (3.75 Å) bonds per nm², for the two new faces together.", "The slab's two sides differ, so its energy and stress are their means, and any pair of numbers is in the order of the terminations.", "The slab is bare and stoichiometric. A learned potential (PET-OMat) chose its cut and starting positions, from which r²SCAN relaxed it, with its middle held. A reconstruction may have been missed, and no other thickness was tried.", "The values leave out spin–orbit coupling.", "The remaining notes are on the crystal's structure and ground state.", "Dy is calculated as trivalent, with its 4f electrons held in the core, so their moment and levels are left out. Its PAW file is pslibrary's, regenerated with an added f projector that was set by agreement with VASP.", "The ground state's values with spin–orbit coupling are our DFT code's without it, plus the changes that VASP finds in r²SCAN, since our DFT code can't add it with our PAW files that hold 4f electrons in the core."], "caution": "The crystal's structure or ground state is in some doubt; see the notes after the results.", "values": {"mean_surface_energy_J_per_m2": 1.2, "work_function_eV": [2.58, 2.93], "mean_tensile_surface_stress_averaged_over_directions_N_per_m": -0.6, "outer_atoms_move_out_from_slab_middle_A": [{"Dy": -0.56}, {"Dy": -0.43}]}, "structure": {"cell": {"a": 4.764, "c": 7.505}, "sites": [["Dy", "2a", 0, 0, 0], ["Ag", "2b", "1/3", "2/3", 0.1803], ["Pb", "2b", "1/3", "2/3", 0.7806]], "relaxed_in": "r²SCAN", "starting_structure": "a calculated one from the Materials Project", "slab": {"atoms": 24, "thickness_A": 15.0, "surface_cell": {"a": 4.76, "b": 8.25, "gamma": 90.0}}}, "ground_state": {"method": "r²SCAN", "program": "our DFT code", "energy_above_hull_meV_per_atom": 0, "magnetic_order_without_4f_moments": "none"}, "notes_on_the_results": {"notes": ["Another cut of this face gives 1.27 J/m², as the mean of its two sides.", "The remaining notes are on the crystal's structure and ground state.", "Learned potentials relaxed some other structures of this formula and put them higher, and DFT didn't calculate them, so one may still be lower."]}, "run_times": {"this_property": ["The learned potential PET-OMat, first guess at the structure, which DFT may not use (6 atoms): 7 s on 4 vCPUs (AMD EPYC).", "The learned potential PET-OMat, screening and relaxations of candidate slabs, 3 runs (at most 112 atoms): from 22 s (1 face) to 2.3 min (12 faces) on 16 vCPUs (AMD EPYC), summing to 3.1 min.", "Our DFT code, r²SCAN relaxation in a fixed cell, 6 runs (cell with vacuum): from 24 s (12 atoms, 64 k-points, 6 steps) to 8.1 min (60 atoms, 16 k-points, 6 steps) on 16 vCPUs, summing to 12 min.", "Our DFT code, r²SCAN single point, 7 runs: from 62 s (12 atoms, 756 k-points) to 6.9 min (60 atoms, 30 k-points, cell with vacuum) on 16 vCPUs (Intel Xeon), summing to 19 min.", "Our DFT code, r²SCAN single point, 4 runs: from 41 s (6 atoms, 1,296 k-points) to 3.1 min (6 atoms, 1,536 k-points) on 4 vCPUs (Intel Xeon), summing to 9.3 min.", "Together these used 9.8 vCPU-hours.", "These runs were for 6 cuts of its faces together."]}}